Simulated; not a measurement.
{"formula": "Co19Si8B4", "space_group": "C2", "property": "relaxed structure and formation energy", "method": {"name": "r²SCAN", "program": "dft", "known_error": "On magnetic metals in our tests, it missed measured formation enthalpies by 0.08 eV per atom and volumes by 2% on average. Its competing phases and elements may have used any of our builds. Put on one zero, their energies agreed within 0.13 meV per atom in nine of ten, but about one magnetic run in fifty ended in another state."}, "notes": ["A learned potential took the relaxation's first steps, and DFT finished it. No distortion of lower symmetry was looked for, except any that an order of spins or orbitals brings, so the crystal may be unstable against one.", "The hull is built from a list of measured and predicted phases of these elements, in the same method. Most of those were relaxed by a learned potential and then loosely by DFT, which in a few left the potential's cell as it was.", "In our tests the cohesive energies of 22 transition metals missed by 0.4 eV per atom on average, and a compound carries its elements' errors in proportion.", "The states at the Fermi level are averaged over about 0.1 eV.", "A label such as Co1 counts that element's sites, in the structure's order.", "Our list of phases has no other structure of this formula, so none was compared.", "The relaxed crystal is itself among the listed phases, one from the Materials Project.", "r²SCAN puts the magnetic metals Cr, Fe and Co too low in energy beside many of their compounds, so one that has been made can seem unstable, most of all where that element is among its competing phases. In our tests, the formation energies of CoSb, Co₂P, Zr₂Co, HfCo₂, FeGe, FeSi and Cr₃Si lay about 0.1 to 0.2 eV per atom above measured ones, but those of Pt's alloys with Cr or Fe (CrPt₃, FePt, FePt₃ and Fe₃Pt) lay about as far below.", "r²SCAN can give a metal moments that are too large, or that the real one lacks, and can choose the wrong order."], "values": {"formation_energy_eV_per_atom": -0.329, "energy_above_hull_meV_per_atom": 0, "cohesive_energy_eV_per_atom": 5.23, "band_gap_eV": 0.0, "states_at_fermi_level_per_eV_per_atom": 0.29, "unenhanced_sommerfeld_coefficient_mJ_per_K2_per_mol_of_atoms": 0.68, "density_g_per_cm3": 7.51, "volume_Å3_per_atom": 9.89, "magnetic_order": "ferromagnetic", "kind_of_order_is_decided_in_this_method": true, "net_moment_μB_per_formula_unit": 16.04, "dimensions_of_bonding": 3, "is_polar": true, "nearest_neighbours_Å": {"B–B": 2.08, "Co–B": 2.11, "Co–Si": 2.2}, "neighbours": {"Co1": "4 Si at 2.25 Å and 10 Co (2 at 2.37, 6 at 2.79 and 2 at 2.80 Å)", "Co2": "4 Si (1 at 2.20, 1 at 2.21 and 2 at 2.33 Å) and 5 Co (1 at 2.37 and 4 at 2.71 to 2.73 Å)", "Co3, Co4, Co5, Co6, Co7, Co8 and Co9": "2 B at 2.11 to 2.17 Å, 4 Si at 2.26 to 2.70 Å and 8 Co at 2.44 to 2.79 Å", "Co10": "2 B at 2.16 Å, 4 Si at 2.27 to 2.68 Å and 9 Co at 2.45 to 2.88 Å", "Si1 and Si2": "10 Co at 2.25 to 2.57 Å", "Si3 and Si4": "9 Co (7 at 2.20 to 2.35 and 2 at 2.68 to 2.70 Å)", "B1, B2 and B3": "2 B at 2.08 to 2.13 Å and 8 Co at 2.11 to 2.17 Å"}, "shortest_distances_of_other_pairs_Å": {"Si–Si": 2.79}, "lowest_mixture_of_other_formulas": [{"formula": "Co3Si", "space_group": "Fm-3m", "share_of_atoms": 0.452, "formation_energy_eV_per_atom": -0.24, "structure_is_by_analogy": true}, {"formula": "CoSi", "space_group": "P2_13", "share_of_atoms": 0.29, "formation_energy_eV_per_atom": -0.479, "structure_is_from": "the Materials Project"}, {"formula": "CoB", "space_group": "Pnma", "share_of_atoms": 0.258, "formation_energy_eV_per_atom": -0.287, "structure_is_from": "the Materials Project"}], "energy_above_that_mixture_meV_per_atom": -7}, "structure": {"cell": {"a": 9.507, "b": 8.533, "c": 8.422, "beta": 116.12}, "sites": [["Co", "2a", 0, 0, 0], ["Co", "4c", -0.0017, 0.0002, 0.7172], ["Co", "4c", 0.0737, 0.7028, 0.4093], ["Co", "4c", 0.0738, 0.2962, 0.6652], ["Co", "4c", 0.0776, 0.2933, 0.1632], ["Co", "4c", 0.0774, 0.7071, 0.9123], ["Co", "4c", 0.2028, 0.4256, 0.4787], ["Co", "4c", 0.2029, 0.5733, 0.2237], ["Co", "4c", 0.2069, 0.423, 0.9792], ["Co", "4c", 0.2072, 0.5778, 0.7272], ["Si", "4c", 0.1617, 0.1617, 0.9469], ["Si", "4c", 0.1626, 0.8373, 0.2122], ["Si", "4c", 0.1626, 0.1623, 0.4846], ["Si", "4c", 0.1613, 0.8385, 0.6781], ["B", "2a", 0, 0.499, 0], ["B", "2b", 0, 0.5008, 0.5], ["B", "4c", 0.0032, 0.4998, 0.7546]], "relaxed_in": "r²SCAN", "before_relaxation": {"source": "a calculated one from the Materials Project", "space_group": "C2", "cell": {"a": 9.615, "b": 8.633, "c": 8.452, "beta": 115.98}, "sites": [["Co", "2a", 0, 0, 0], ["Co", "4c", 0.0005, 0.0007, 0.7141], ["Co", "4c", 0.0752, 0.7028, 0.4107], ["Co", "4c", 0.0756, 0.2989, 0.6651], ["Co", "4c", 0.0772, 0.2964, 0.1619], ["Co", "4c", 0.078, 0.7069, 0.914], ["Co", "4c", 0.201, 0.4249, 0.4768], ["Co", "4c", 0.2005, 0.5763, 0.2227], ["Co", "4c", 0.2051, 0.4235, 0.9769], ["Co", "4c", 0.2045, 0.5785, 0.7278], ["Si", "4c", 0.1603, 0.1615, 0.9463], ["Si", "4c", 0.1611, 0.8403, 0.2148], ["Si", "4c", 0.1618, 0.1617, 0.4837], ["Si", "4c", 0.1622, 0.8391, 0.678], ["B", "2a", 0, 0.4994, 0], ["B", "2b", 0, 0.5025, 0.5], ["B", "4c", 0.003, 0.5011, 0.7534]]}}, "notes_on_the_results": {"notes": ["The formation energy is relative to ferromagnetic fcc Co (lower in r²SCAN than its usual form), diamond Si and α-rhombohedral B."]}, "run_times": {"relaxation_and_ground_state": ["The learned potential PET-OMat, first guess at the structure, which DFT may not use (31 atoms): 14 s on 4 vCPUs (AMD EPYC).", "r²SCAN single point, 5 runs: from 59 s (31 atoms, 32 k-points, spin-polarised) to 4.6 min (62 atoms, 48 k-points, spin-polarised, light settings) on 4 vCPUs, summing to 11 min.", "r²SCAN single point (62 atoms, 48 k-points, spin-polarised, light settings): 5 s on one H100 GPU.", "r²SCAN single point, 4 runs (spin-polarised): from 2.0 min (31 atoms, 288 k-points) to 5.7 min (62 atoms, 180 k-points) on 16 vCPUs (AMD EPYC), summing to 16 min.", "r²SCAN relaxation, 3 runs (spin-polarised): from 95 s (31 atoms, 147 k-points, 5 steps) to 5.6 min (62 atoms, 72 k-points, 6 steps) on 16 vCPUs, summing to 11 min.", "r²SCAN single point, 10 runs (spin-polarised, light settings): from 2.7 min to 11 min (both of those: 31 atoms, 96 k-points) on 32 vCPUs, summing to 61 min.", "r²SCAN single point, 21 runs (spin-polarised, light settings): from 16 s to 5.4 min (both of those: 62 atoms, 48 k-points) on one H100 GPU, summing to 48 min.", "r²SCAN single point, 6 runs (31 atoms, 96 k-points, spin-polarised, light settings): 4.5 to 13 min each on 4 vCPUs, summing to 62 min.", "r²SCAN single point, 4 runs (62 atoms, 48 k-points, spin-polarised, light settings): 2.9 to 11 min each on 16 vCPUs (AMD EPYC), summing to 27 min.", "r²SCAN single point, with its SCF unconverged, 11 runs (31 atoms, 96 k-points, spin-polarised, light settings): 14 to 61 min each on 4 vCPUs, summing to 5.2 h.", "r²SCAN single point, with its SCF unconverged, 4 runs (62 atoms, 48 k-points, spin-polarised, light settings): 8.0 to 25 min each on 16 vCPUs (AMD EPYC), summing to 55 min.", "r²SCAN single point with band energies (31 atoms, 360 k-points, bands at 212 k-points, spin-polarised): 13 s on one H100 GPU.", "Together these used 87 vCPU-hours and 48 min of an H100."]}}